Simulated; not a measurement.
{"formula": "HfZr3Sn2C2", "space_group": "P3m1", "property": "orbital make-up of the electronic states", "method": {"name": "r²SCAN, with Löwdin's projections of the states", "program": "our DFT code", "known_error": "In our tests on 61 crystals, our DFT code and VASP agreed within 0.05 eV on a centre and 1 point on a share nine times in ten, but another choice of orbitals often changes a share by 10 to 60% of itself, and typically moves a centre by 0.1 eV, or by 0.3 for an early metal's d and 0.7 for a metal's p."}, "notes": ["Our DFT code projects the states on free atoms' orbitals, made orthogonal by Löwdin's method, and our own script averages over energy, so counts and shares are approximate.", "A shell's centre is the mean energy of the middle 80% of its filled states, over all its element's atoms, and its marks are the means around their 10% and 90% points. Its count includes its share of the bonds, so a formally empty shell has one too.", "Energies are from the Fermi level, and states are counted down to −17 eV. A shell may have gaps between its marks, so its centre is a mean and needn't be a level. Weight in a distant band can pull a mark far out, and the centre too.", "Densities of states are of both spins, and are converged to about 5%, except beside narrow peaks and in dips. Those at the Fermi level are averaged over about 0.1 eV, so beside a steep edge they take in its tail.", "The rest of the states lies in shells that aren't named, such as most elements' outer s, or in no orbital, as between the atoms. Most metals' empty p shells aren't projected on, so their neighbours' counts and shares take in part of that weight.", "These states are calculated without spin–orbit coupling, which would split Hf 5d and Sn 5p."], "values": {"filled_shells": {"Hf 5d": {"electrons_per_atom": 3.0, "centre_eV": null, "lower_mark_eV": null, "upper_mark_eV": -0.8}, "Zr 4d": {"electrons_per_atom": 3.0, "centre_eV": -2.84, "lower_mark_eV": null, "upper_mark_eV": -0.6}, "Sn 5s": {"electrons_per_atom": 1.4, "centre_eV": -7.71, "lower_mark_eV": -9.9, "upper_mark_eV": -3.8}, "Sn 5p": {"electrons_per_atom": 2.8, "centre_eV": -3.1, "lower_mark_eV": null, "upper_mark_eV": -1.4}, "C 2p": {"electrons_per_atom": 3.3, "centre_eV": -3.6, "lower_mark_eV": -5.0, "upper_mark_eV": -2.6}}, "states_at_the_fermi_level_per_eV_per_atom": 0.39, "mean_states_per_eV_per_atom_in_ranges_from_the_fermi_level": {"−1.5 to 0 eV": 0.3, "−0.3 to 0 eV": 0.31, "0 to 0.3 eV": 0.4, "0 to 1.5 eV": 0.47}, "shares_at_the_fermi_level_percent": {"Zr 4d": 58, "Hf 5d": 15, "Sn 5p": 15, "C 2p": 4, "Sn 5s": 1, "the rest": 6}, "states_at_the_fermi_level_per_eV_per_atom_of_its_element": {"Hf 5d": 0.48, "Zr 4d": 0.6, "Sn 5s": 0.022, "Sn 5p": 0.23, "C 2p": 0.061}}, "structure": {"cell": {"a": 3.363, "c": 14.611}, "sites": [["Hf", "1a", 0, 0, 0], ["Zr", "1a", 0, 0, 0.3286], ["Zr", "1b", "1/3", "2/3", 0.5], ["Zr", "1b", "1/3", "2/3", 0.831], ["Sn", "1a", 0, 0, 0.6657], ["Sn", "1b", "1/3", "2/3", 0.1632], ["C", "1c", "2/3", "1/3", 0.4141], ["C", "1c", "2/3", "1/3", 0.9188]], "relaxed_in": "r²SCAN", "starting_structure": "a calculated one from the Open Quantum Materials Database"}, "ground_state": {"method": "r²SCAN", "program": "our DFT code", "energy_above_hull_meV_per_atom": 4, "magnetic_order": "none"}, "notes_on_the_results": {"notes": ["Part of Hf 5d lies far down, among the s bands, which pull its lower mark down to −8.6 eV, and can pull its centre too, which comes out at −3.24 eV, so neither is given as a value.", "Part of Zr 4d lies far down, among the s bands, which pull its lower mark down to −7.6 eV, so that isn't given as a value.", "Part of Sn 5p lies far down, among the s bands, which pull its lower mark down to −7.0 eV, so that isn't given as a value.", "Within 1.5 eV of the Fermi level the density of states, per eV and atom and averaged over about 0.1 eV, is highest (0.59) at +1.40 eV. Within 1.5 eV of the Fermi level it is lowest (0.25) at −0.90 eV."]}, "run_times": {"this_property": ["Our DFT code, r²SCAN single point with density of states (8 atoms, 432 k-points, 2,420-point k-mesh for the density of states): 23 s on 16 vCPUs (AMD EPYC)."]}}